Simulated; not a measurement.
{"formula": "Ti2MnIr2CuAl2", "space_group": "P-4m2", "property": "relaxed structure and formation energy", "method": {"name": "r²SCAN", "program": "dft", "known_error": "On alloys and other crystals with few anions or none in our tests, it missed measured formation enthalpies by 0.05 eV per atom and volumes by 1.5% on average. Its competing phases and elements may have used any of our builds. Put on one zero, their energies agreed within 0.13 meV per atom in nine of ten, but about one magnetic run in fifty ended in another state."}, "notes": ["A learned potential took the relaxation's first steps, and DFT finished it. No distortion of lower symmetry was looked for, except any that an order of spins or orbitals brings, so the crystal may be unstable against one.", "The values with spin–orbit coupling rest on a further run, with no atom moved. All the others leave it out.", "The hull is built from a list of measured and predicted phases of these elements, in the same method. Most of those were relaxed by a learned potential and then loosely by DFT, which in a few left the potential's cell as it was.", "In our tests the cohesive energies of 22 transition metals missed by 0.4 eV per atom on average, and a compound carries its elements' errors in proportion.", "The states at the Fermi level are averaged over about 0.1 eV.", "A label such as Ir1 counts that element's sites, in the structure's order.", "Our list of phases has no other structure of this formula, so none was compared."], "values": {"formation_energy_eV_per_atom": -0.762, "energy_above_hull_meV_per_atom": 0, "cohesive_energy_eV_per_atom": 5.5, "band_gap_eV": 0.0, "states_at_fermi_level_per_eV_per_atom": 0.28, "unenhanced_sommerfeld_coefficient_mJ_per_K2_per_mol_of_atoms": 0.67, "density_g_per_cm3": 9.98, "volume_Å3_per_atom": 13.58, "magnetic_order": "none", "list_of_orders": [{"order": "no moments", "energy_meV_per_magnetic_atom": 0}, {"order": "parallel spins (2.7 μB on Mn)", "energy_meV_per_magnetic_atom": 314}], "formation_energy_with_spin_orbit_eV_per_atom": -0.756, "band_gap_with_spin_orbit_eV": 0.0, "states_at_fermi_level_with_spin_orbit_per_eV_per_atom": 0.29, "dimensions_of_bonding": 3, "is_polar": false, "nearest_neighbours_Å": {"Ti–Ir": 2.57, "Ti–Mn": 2.57, "Ir–Al": 2.59, "Mn–Al": 2.59, "Cu–Al": 2.61}, "neighbours": {"Ti": "2 Mn at 2.57 Å, 4 Ir (2 at 2.57 and 2 at 2.64 Å), 2 Cu at 2.64 Å and 5 Al (1 at 2.96 and 4 at 2.99 Å)", "Mn": "4 Ti at 2.57 Å, 4 Al at 2.59 Å and 6 Ir (4 at 2.99 and 2 at 3.04 Å)", "Ir1": "4 Ti at 2.57 Å, 4 Al at 2.59 Å, 4 Mn at 2.99 Å and 2 Cu at 3.04 Å", "Ir2": "4 Al at 2.61 Å, 4 Ti at 2.64 Å, 4 Cu at 2.99 Å and 2 Mn at 3.04 Å", "Cu": "4 Al at 2.61 Å, 4 Ti at 2.64 Å and 6 Ir (4 at 2.99 and 2 at 3.04 Å)", "Al": "2 Mn at 2.59 Å, 4 Ir (2 at 2.59 and 2 at 2.61 Å), 2 Cu at 2.61 Å and 5 Ti (1 at 2.96 and 4 at 2.99 Å)"}, "lowest_mixture_of_other_formulas": [{"formula": "Ti13Ir8Al9", "space_group": "R3m", "share_of_atoms": 0.438, "formation_energy_eV_per_atom": -0.921, "structure_is_by_analogy": true}, {"formula": "Ir2TiAl", "space_group": "I4/mmm", "share_of_atoms": 0.241, "formation_energy_eV_per_atom": -1.078, "structure_is_from": "OQMD"}, {"formula": "Mn2Cu3Al", "space_group": "R-3m", "share_of_atoms": 0.197, "formation_energy_eV_per_atom": -0.197, "structure_is_from": "the Materials Project"}, {"formula": "Mn2Cu", "space_group": "I4/mmm", "share_of_atoms": 0.079, "formation_energy_eV_per_atom": -0.118, "structure_is_from": "our own calculations"}, {"formula": "MnIr2Al4", "space_group": "R-3m", "share_of_atoms": 0.045, "formation_energy_eV_per_atom": -0.848, "structure_is_from": "Alexandria"}], "energy_above_that_mixture_meV_per_atom": -13}, "structure": {"cell": {"a": 4.23, "c": 6.072}, "sites": [["Ti", "2g", 0, 0.5, 0.2397], ["Mn", "1a", 0, 0, 0], ["Ir", "1b", 0.5, 0.5, 0], ["Ir", "1d", 0, 0, 0.5], ["Cu", "1c", 0.5, 0.5, 0.5], ["Al", "2g", 0, 0.5, 0.7526]], "relaxed_in": "r²SCAN", "before_relaxation": {"source": "a calculated one from the Open Quantum Materials Database", "space_group": "P-4m2", "cell": {"a": 4.246, "c": 6.104}, "sites": [["Ti", "2g", 0, 0.5, 0.2391], ["Mn", "1a", 0, 0, 0], ["Ir", "1b", 0.5, 0.5, 0], ["Ir", "1d", 0, 0, 0.5], ["Cu", "1c", 0.5, 0.5, 0.5], ["Al", "2g", 0, 0.5, 0.7514]]}}, "notes_on_the_results": {"notes": ["The formation energy is relative to ω-Ti (lower in r²SCAN than its usual form), antiferromagnetic δ-Mn (lower in r²SCAN than its usual form), fcc Ir, fcc Cu and fcc Al.", "This is the lowest state found from six collinear starts. The list's distances and energies, per Mn, are from rougher runs with fewer k-points, on the structure relaxed from parallel spins. With the two compared states relaxed and with the full k-points, this state lies 130 meV per Mn below parallel spins. Of the final runs with clear moments, the lowest is antiferromagnetic, with moments of up to 3.3 μB, and lies 89 meV per Mn above the ground state.", "Its electrons could fill whole bands, but these overlap the next by at least 0.98 eV."]}, "run_times": {"relaxation_and_ground_state": ["The learned potential PET-OMat, first guess at the structure, which DFT may not use (8 atoms): 9 s on 4 vCPUs (AMD EPYC).", "r²SCAN single point, 3 runs (8 atoms, spin-polarised): from 22 s (96 k-points) to 57 s (392 k-points, light settings) on 4 vCPUs (AMD EPYC), summing to 2.2 min.", "r²SCAN relaxation, 8 runs (spin-polarised): from 9 s (8 atoms, 384 k-points, 2 steps) to 27 s (16 atoms, 147 k-points, 7 steps) on 16 vCPUs (AMD EPYC), summing to 2.3 min.", "r²SCAN single point, 13 runs: from 10 s (8 atoms, 400 k-points, light settings) to 49 s (16 atoms, 200 k-points, spin-polarised, light settings) on 4 vCPUs (AMD EPYC), summing to 5.1 min.", "r²SCAN single point, 6 runs (16 atoms, spin-polarised): from 13 s (196 k-points, light settings) to 26 s (256 k-points, light settings) on 16 vCPUs, summing to 2.0 min.", "r²SCAN single point with band energies (8 atoms, 392 k-points, bands at 193 k-points): 18 s on 4 vCPUs (AMD EPYC).", "r²SCAN single point with density of states (8 atoms, 245 k-points, 1,960-point k-mesh for the density of states): 13 s on 4 vCPUs (AMD EPYC).", "r²SCAN+SOC single point with density of states (8 atoms, 245 k-points, 1,960-point k-mesh for the density of states): 25 s on 16 vCPUs (AMD EPYC).", "Together these used 1.8 vCPU-hours."]}}